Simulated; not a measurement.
{"formula": "C14H18N4O2", "space_group": "P-1", "property": "relaxed structure and formation energy", "method": {"name": "r²SCAN+rVV10", "program": "dft", "known_error": "On molecular and organic crystals with hydrogen in our tests, none with a Hubbard U, it put 14 formation energies 0.1 eV per atom below their measured enthalpies, and made volumes 5% too small, on average. Its competing phases and elements may have used any of our builds. Put on one zero, their energies agreed within 0.13 meV per atom in nine of ten, but about one magnetic run in fifty ended in another state."}, "notes": ["The hull is built from a list of measured and predicted phases of these elements, in the same method. Most of those were relaxed by a learned potential and then loosely by DFT, which in a few left the potential's cell as it was.", "The formation energy leaves out zero-point energy, which matters with so much hydrogen.", "The cohesive energy is relative to free atoms, and not to free molecules.", "An organic compound can lie far above the hull and still keep, since its bonds change only over high barriers.", "The groups are judged by their atoms' distances, and leave out bonds to metals.", "A label such as C1 counts that element's sites, in the structure's order.", "The formation energy is relative to graphite, H₂ molecules, O₂ molecules and N₂ molecules.", "Our list of phases has no other structure of this formula, so none was compared."], "caution": "Some of these results are doubtful; see the notes after them.", "structure": {"cell": {"a": 6.123, "b": 9.952, "c": 11.974, "alpha": 107.28, "beta": 102.05, "gamma": 100.8}, "sites": [["C", "2i", 0.0585, 0.4347, 0.3269], ["C", "2i", 0.0221, 0.1055, 0.8642], ["C", "2i", 0.0275, 0.7019, 0.669], ["C", "2i", 0.0744, 0.4661, 0.65], ["C", "2i", 0.1433, 0.7216, 0.2044], ["C", "2i", 0.1592, 0.7659, 0.3395], ["C", "2i", 0.1541, 0.3598, 0.9876], ["C", "2i", 0.2271, 0.2805, 0.617], ["C", "2i", 0.2411, 0.7358, 0.6439], ["C", "2i", 0.2449, 0.0774, 0.9248], ["C", "2i", 0.2915, 0.5021, 0.6269], ["C", "2i", 0.3553, 0.1883, 0.0537], ["C", "2i", 0.3842, 0.3425, 0.0505], ["C", "2i", 0.3778, 0.6393, 0.6232], ["H", "2i", 0.0498, 0.9699, 0.2297], ["H", "2i", 0.0683, 0.2166, 0.3166], ["H", "2i", 0.0305, 0.3471, 0.0422], ["H", "2i", 0.1093, 0.9143, 0.0871], ["H", "2i", 0.1349, 0.6055, 0.1698], ["H", "2i", 0.1584, 0.8797, 0.3777], ["H", "2i", 0.2254, 0.4656, 0.3111], ["H", "2i", 0.1758, 0.469, 0.9824], ["H", "2i", 0.2071, 0.9658, 0.9256], ["H", "2i", 0.2397, 0.1708, 0.6074], ["H", "2i", 0.3046, 0.7814, 0.194], ["H", "2i", 0.2437, 0.1715, 0.1119], ["H", "2i", 0.3185, 0.7509, 0.3891], ["H", "2i", 0.3662, 0.0853, 0.8699], ["H", "2i", 0.4528, 0.4246, 0.1422], ["H", "2i", 0.4643, 0.3314, 0.4012], ["H", "2i", 0.5076, 0.363, -0.0009], ["H", "2i", 0.522, 0.1731, 0.0943], ["O", "2i", 0.1809, 0.9507, 0.6255], ["O", "2i", 0.4759, 0.0813, 0.3643], ["N", "2i", 0.0369, 0.3228, 0.641], ["N", "2i", 0.0624, 0.2546, 0.864], ["N", "2i", 0.3211, 0.8775, 0.635], ["N", "2i", 0.3829, 0.3832, 0.6071]], "relaxed_in": "r²SCAN+rVV10", "before_relaxation": {"source": "a measured one from the Crystallography Open Database", "space_group": "P-1", "cell": {"a": 6.32, "b": 10.132, "c": 12.436, "alpha": 104.11, "beta": 103.95, "gamma": 102.55}, "sites": [["C", "2i", 0.0315, 0.4312, 0.3317], ["C", "2i", 0.0474, 0.115, 0.8638], ["C", "2i", 0.0553, 0.7022, 0.662], ["C", "2i", 0.0927, 0.4724, 0.6509], ["C", "2i", 0.117, 0.7127, 0.2004], ["C", "2i", 0.142, 0.752, 0.3283], ["C", "2i", 0.1623, 0.3536, 0.9889], ["C", "2i", 0.2315, 0.2916, 0.6272], ["C", "2i", 0.2613, 0.7344, 0.6375], ["C", "2i", 0.2623, 0.0892, 0.9252], ["C", "2i", 0.3008, 0.5069, 0.6277], ["C", "2i", 0.3623, 0.185, 0.0494], ["C", "2i", 0.3823, 0.3374, 0.0542], ["C", "2i", 0.3875, 0.6413, 0.6201], ["H", "2i", 0.003, 0.942, 0.214], ["H", "2i", 0.011, 0.205, 0.3258], ["H", "2i", 0.043, 0.316, 0.032], ["H", "2i", 0.067, 0.906, 0.095], ["H", "2i", 0.107, 0.614, 0.177], ["H", "2i", 0.14, 0.853, 0.362], ["H", "2i", 0.169, 0.459, 0.322], ["H", "2i", 0.196, 0.446, 0.98], ["H", "2i", 0.224, 0.998, 0.925], ["H", "2i", 0.236, 0.193, 0.624], ["H", "2i", 0.254, 0.767, 0.192], ["H", "2i", 0.259, 0.156, 0.086], ["H", "2i", 0.284, 0.733, 0.367], ["H", "2i", 0.352, 0.114, 0.886], ["H", "2i", 0.448, 0.407, 0.131], ["H", "2i", 0.477, 0.34, 0.399], ["H", "2i", 0.477, 0.36, 0.01], ["H", "2i", 0.497, 0.17, 0.087], ["O", "2i", 0.2147, 0.9509, 0.6255], ["O", "2i", 0.46, 0.0849, 0.3741], ["N", "2i", 0.0507, 0.3333, 0.6489], ["N", "2i", 0.084, 0.2633, 0.8683], ["N", "2i", 0.345, 0.8771, 0.6301], ["N", "2i", 0.3842, 0.39, 0.6135]]}}, "values": {"formation_energy_eV_per_atom": -0.097, "energy_above_hull_meV_per_atom": 245, "cohesive_energy_eV_per_atom": 4.7, "band_gap_eV": 1.74, "gap_is_direct": false, "least_direct_gap_eV": 1.77, "density_g_per_cm3": 1.39, "volume_Å3_per_atom": 8.64, "magnetic_order": "none", "covalent_groups_of_non_metals_per_formula_unit": {"C14H18N4O2": 1}, "dimensions_of_bonding": 0, "is_polar": false, "nearest_neighbours_Å": {"C–H": 1.08, "O–N": 1.23, "C–N": 1.31}, "neighbours": {"C1, C3 and C14": "1 H at 1.08 Å and 2 C at 1.38 to 1.40 Å (C–C–C 116 to 120°)", "C2, C5, C6 and C7": "2 H at 1.09 to 1.11 Å (107 to 109° apart), 1 N at 1.45 to 1.46 Å and 1 C at 1.52 Å (N–C–C 111°)", "C4, C9 and C11": "1 N at 1.37 to 1.45 Å and 2 C at 1.39 to 1.42 Å", "C8": "1 H at 1.08 Å and 2 N at 1.31 and 1.37 Å (N–C–N 114°)", "C10, C12 and C13": "2 H at 1.09 to 1.10 Å (107° apart) and 2 C at 1.52 to 1.53 Å (C–C–C 110 to 111°)", "H1, H2, H3, H4, H5, H6, H7, H8, H9, H10, H11, H12, H13, H14, H15, H16, H17 and H18": "1 C at 1.08 to 1.11 Å", "O1 and O2": "1 N at 1.23 Å", "N1": "3 C (2 at 1.37 and 1 at 1.46 Å)", "N2": "3 C (2 at 1.45 and 1 at 1.46 Å)", "N3": "2 O at 1.23 Å (123° apart) and 1 C at 1.45 Å", "N4": "2 C at 1.31 and 1.38 Å (104° apart)"}, "lowest_mixture_of_other_formulas": [{"formula": "NH3·H2O", "space_group": "Pbca", "share_of_atoms": 0.368, "formation_energy_eV_per_atom": -0.675}, {"formula": "C", "share_of_atoms": 0.355}, {"formula": "NH3", "space_group": "P2_13", "share_of_atoms": 0.21, "formation_energy_eV_per_atom": -0.365, "structure_is_from": "the Materials Project"}, {"formula": "CH4", "space_group": "I-43m", "share_of_atoms": 0.066, "formation_energy_eV_per_atom": -0.258, "structure_is_from": "the Materials Project"}], "energy_above_that_mixture_meV_per_atom": 245}, "measured": ["The calculation began from the structure of COD 2208343 (Acta Crystallographica E, 2006, doi:10.1107/S1600536806003758)."], "notes_on_the_results": {"notes": ["DFT reaches this structure both by itself and after a learned potential has taken the relaxation's first steps. No distortion of lower symmetry was looked for, except any that an order of spins or orbitals brings, so the crystal may be unstable against one.", "Its volume ends 8% smaller than in the measured structure from which it began. The calculation leaves out thermal and zero-point expansion.", "The strongest bonds, judged by their lengths, form separate C₁₄H₁₈O₂N₄ groups, and the shortest contact between those is H–H at 2.23 Å. Between atoms other than H it is C–N at 3.24 Å.", "No moments survive from a start with parallel spins.", "The band gap is indirect, from the zone-boundary point k = (−0.5, 0.5, 0.5) to a point near k = (0.16, 0.22, −0.36). The least direct gap lies at a point near k = (0.43, 0.14, −0.62). Here k is in the reciprocal axes of the conventional cell.", "In our tests on crystals of molecules, so narrow a gap in r²SCAN+rVV10 was typically 25 to 40% narrower than HSE06's, which may itself be too narrow."]}, "run_times": {"relaxation_and_ground_state": ["The learned potential PET-MAD, first guess at the structure, which DFT may not use (76 atoms): 50 s on 4 vCPUs (Intel Xeon).", "r²SCAN+rVV10 single point, 2 runs (76 atoms, 18 k-points, spin-polarised): 17 s each on 16 vCPUs (AMD EPYC).", "r²SCAN+rVV10 relaxation, 5 runs (76 atoms): from 9 s (16 k-points, 2 steps) to 33 s (18 k-points, 14 steps) on 16 vCPUs, summing to 1.8 min.", "r²SCAN+rVV10 single point with band energies, 3 runs (76 atoms, 16 k-points): from 17 s (bands at 45 k-points) to 26 s (bands at 80 k-points) on 16 vCPUs (AMD EPYC), summing to 62 s.", "Together these used 58 vCPU-minutes."]}}